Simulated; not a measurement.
{"formula": "Pt2Al", "space_group": "Pnma", "property": "surface energy and work function", "of": {"face": "(1 0 0)", "termination": "Al, with Pt at 0.16 Å beneath it as cut"}, "method": {"name": "r²SCAN on a slab", "program": "dft", "known_error": "In our r²SCAN tests, work functions were 0.2 eV too low on average and up to 0.7 (37 faces of 16 crystals), and five elements' mean surface energies within 21% of measurement; compounds' are untested."}, "notes": ["The surface stress is rough: in our test on one face of a metal, it went from 0.8 to 1.9 N/m with the mesh and the thickness.", "The cut breaks 37.1 Pt–Al (2.56 to 2.90 Å) and 24.8 Pt–Pt (2.79 to 3.04 Å) bonds per nm², for the two new faces together.", "The slab is bare and stoichiometric. A learned potential (PET-OMat) chose its cut and starting positions, from which r²SCAN relaxed it. A reconstruction may have been missed, and no other thickness was tried.", "The values leave out spin–orbit coupling."], "values": {"surface_energy_J_per_m2": 1.93, "work_function_eV": 4.83, "tensile_surface_stress_averaged_over_directions_N_per_m": 1.3, "outer_atoms_move_out_from_slab_middle_A": {"Al": -0.29}}, "structure": {"cell": {"a": 5.419, "b": 4.07, "c": 7.94}, "sites": [["Pt", "4c", 0.0455, 0.25, 0.2092], ["Pt", "4c", 0.1594, 0.25, 0.5684], ["Al", "4c", 0.1893, 0.25, 0.8962]], "relaxed_in": "r²SCAN", "starting_structure": "a calculated one from the Materials Project", "slab": {"atoms": 24, "thickness_A": 10.8, "surface_cell": {"a": 4.07, "b": 7.94, "gamma": 90.0}}}, "ground_state": {"method": "r²SCAN", "program": "dft", "energy_above_hull_meV_per_atom": 0, "magnetic_order": "none"}, "notes_on_the_results": {"notes": ["Another cut of this face gives 1.99 J/m²."]}, "run_times": {"this_property": ["The learned potential PET-OMat, first guess at the structure, which DFT may not use (12 atoms): 12 s on 4 vCPUs (AMD EPYC).", "The learned potential PET-OMat, screening and relaxations of candidate slabs, 3 runs (at most 112 atoms): from 35 s (1 face) to 2.2 min (15 faces) on 16 vCPUs, summing to 3.4 min.", "r²SCAN relaxation in a fixed cell, 4 runs (cell with vacuum): from 49 s (24 atoms, 63 k-points, 4 steps) to 9.6 min (60 atoms, 20 k-points, 5 steps) on 16 vCPUs (AMD EPYC), summing to 14 min.", "r²SCAN single point, 7 runs: from 25 s (24 atoms, 140 k-points, cell with vacuum) to 3.6 min (60 atoms, 42 k-points, cell with vacuum) on 16 vCPUs (AMD EPYC), summing to 7.5 min.", "Together these used 6.6 vCPU-hours.", "These runs were for 4 cuts of its faces together."]}}